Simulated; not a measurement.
{"formula": "Cs2OsCl6", "space_group": "I4/mmm", "property": "Bader charges", "method": {"name": "r²SCAN+rVV10, with Bader's analysis of the density", "program": "our DFT code", "known_error": "In our tests on over 100 crystals, our DFT code's and VASP's mean charges of an element differed by 0.01 e in the median, and by about 0.3 e at most, in perchlorates, where our DFT code's match a calculation with all the electrons."}, "notes": ["A Bader charge is not an oxidation state: in a salt it's usually smaller, and in an alloy it also counts how the atoms share the space.", "Our own script averages the atoms' charges, and gives any maximum of the density on a bond between two like atoms of a non-metal or metalloid to those atoms.", "The values leave out spin–orbit coupling.", "The remaining notes are on the crystal's structure and ground state.", "Without a U, the gap in r²SCAN+rVV10 of a compound with moments on an open d shell can be several times too narrow.", "The magnetic orders were compared without spin–orbit coupling, which is strong on Os, and can change which is lowest.", "r²SCAN+rVV10 can choose the wrong magnetic order, or give one to a crystal that really has none."], "caution": "The crystal's structure or ground state is in some doubt; see the notes after the results.", "structure": {"cell": {"a": 7.111, "c": 10.281}, "sites": [["Cs", "4d", 0, 0.5, 0.25], ["Os", "2a", 0, 0, 0], ["Cl", "4e", 0, 0, 0.2296], ["Cl", "8h", 0.2326, 0.2326, 0]], "relaxed_in": "r²SCAN+rVV10", "starting_structure": "a calculated one from the Open Quantum Materials Database"}, "values": {"mean_charges_e": {"Cs": 0.87, "Os": 1.52, "Cl": -0.54}, "mean_basin_volumes_Å3": {"Cs": 34.7, "Os": 13.7, "Cl": 29.2}}, "ground_state": {"method": "r²SCAN+rVV10", "program": "our DFT code", "energy_above_hull_meV_per_atom": 0, "magnetic_order": "antiferromagnetic"}, "notes_on_the_results": {"notes": ["The remaining notes are on the crystal's structure and ground state.", "By the formula's charges, its Os has four 5d electrons, and in an octahedron spin–orbit coupling usually leaves such an ion with no moment (J = 0). So the real crystal may well have no moments on Os, and no order of them. In our tests K₂OsBr₆ and Ba₂YIrO₆ kept their moments even with the coupling, though both are really non-magnetic (Warzanowski et al., doi:10.1103/PhysRevB.108.125120, 2023; and Hammerath et al., arXiv:1707.06027, 2017)."]}, "run_times": {"this_property": ["Our DFT code, r²SCAN+rVV10 single point with Bader charges (36 atoms, 48 k-points, spin-polarised): 26 min on 16 vCPUs (Intel Xeon)."]}}